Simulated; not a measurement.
{"formula": "Mo2S3", "space_group": "P2_1/m", "property": "relaxed structure and ground state", "method": {"name": "r²SCAN", "program": "dft", "in_general": "The crystal is relaxed with density functional theory in a plane-wave PAW code, using r²SCAN, a meta-GGA functional, with spin. DFT starts from a learned potential's guess (PET-MAD or PET-OMat) where that lies near the starting structure, and from the starting structure too where the guess goes far. A few collinear magnetic orders are tried wherever a moment survives, and the relaxation keeps the starting symmetry unless such an order lowers it. All this is at 0 K, for perfectly ordered crystals, without zero-point energy, spin–orbit coupling, a Hubbard U or long-range dispersion forces.", "caveats": ["The ground state's runs didn't search the filling of the open d or f shell, so a state of lower energy, perhaps with a gap, may have been missed."]}, "structure": {"cell": {"a": 6.138, "b": 3.208, "c": 8.693, "beta": 102.66}, "sites": [["Mo", "2e", 0.1072, 0.25, 0.1233], ["Mo", "2e", 0.3147, 0.25, 0.511], ["S", "2e", 0.5043, 0.25, 0.3043], ["S", "2e", 0.7266, 0.25, 0.0142], ["S", "2e", 0.9706, 0.25, 0.6578]], "relaxed_in": "r²SCAN", "starting_structure": "a measured one from the Crystallography Open Database", "before_relaxation": {"space_group": "P2_1/m", "cell": {"a": 6.092, "b": 3.208, "c": 8.634, "beta": 102.43}, "sites": [["Mo", "2e", 0.108, 0.25, 0.132], ["Mo", "2e", 0.31, 0.25, 0.509], ["S", "2e", 0.505, 0.25, 0.303], ["S", "2e", 0.729, 0.25, 0.016], ["S", "2e", 0.963, 0.25, 0.661]]}}, "values": {"volume_Å3_per_atom": 16.7, "density_g_per_cm3": 5.73, "formation_energy_eV_per_atom": -0.816, "cohesive_energy_eV_per_atom": 4.84, "band_gap_eV": 0.0, "magnetic_order": "ferromagnetic", "net_spin_moment_μB_per_formula_unit": 0.17, "largest_atomic_spin_moment_μB": 0.11}, "measured": ["Measured at an unlisted temperature: a = 6.092 Å, b = 3.208 Å, c = 8.634 Å and β = 102.43° (Journal of Solid State Chemistry 2, 188, 1970; COD 1527605). The relaxed volume is 1.4% larger. In the measured cell, the relaxed fractional coordinates put every atom within 0.08 Å of its measured place. One Mo atom's 2 nearest Mo in the measured crystal lie at a mean of 2.87 Å, and in the relaxed one the same atoms lie at a mean of 2.77 Å. Either the calculation or the measurement may be at fault, since published coordinates are often much less sure than the cell."], "notes_on_the_results": {"notes": ["Relaxed Mo₂S₃: space group P2_1/m, 10 atoms in the primitive cell, 16.70 Å³ per atom, 5.73 g/cm³", "Neighbours: Mo1 has 6 S at 2.32 to 2.61 Å and 4 Mo (2 at 2.77 and 2 at 3.21 Å) [MoS₆ octahedron, uneven bonds, angles 76 to 108°]. Mo2 has 6 S at 2.34 to 2.70 Å and 4 Mo (2 at 2.82 and 2 at 3.21 Å) [MoS₆ octahedron, uneven bonds, angles 76 to 106°]. S1 has 4 Mo (1 at 2.34, 2 at 2.37 and 1 at 2.60 Å). S2 has 3 Mo (1 at 2.32 and 2 at 2.36 Å). S3 has 5 Mo (2 at 2.58, 2 at 2.61 and 1 at 2.70 Å).", "Formation energy: −0.816 eV per atom, from bcc Mo (space group Im-3m) and orthorhombic S₈ (space group Fddd).", "Magnetism: undecided, since the lowest states are too close to rank with confidence. The results here are for one of them, which is ferromagnetic, with a net moment of 0.17 μB per formula unit (μ₀M = 0.024 T). The moments within atomic spheres, whose radii are about 0.4 of each atom's shortest bond and so grow with it, are Mo1 0.11 μB. DFT often gives a metal weak moments that the real one lacks, so these may not be real.", "This is the lowest state found from seven collinear starts. On the structure relaxed from parallel spins, rougher runs with fewer k-points give the states these energies in meV per magnetic atom: parallel, 0; no moments, +2.8. With each relaxed and with the full k-points, the best other state lies 3.5 meV per magnetic atom higher. The atoms that count as magnetic here are half of the Mo.", "Band gap (r²SCAN): none, so it is a metal. The density of states at the Fermi level, averaged over about 0.1 eV, is 0.33 per eV per atom. Its spin polarisation is 32%, in favour of the majority spin."]}, "run_times": {"this_calculation": ["r²SCAN single point, 2 runs (10 atoms): 6 s (192 k-points, light settings) and 14 s (60 k-points, spin-polarised) on 4 vCPUs (AMD EPYC).", "r²SCAN single point, 11 runs: from 4 s (10 atoms, 192 k-points, spin-polarised, light settings) to 21 s (20 atoms, 96 k-points, spin-polarised, light settings) on 16 vCPUs, summing to 2.2 min.", "r²SCAN relaxation, 2 runs (10 atoms): 17 s (240 k-points, spin-polarised, 7 steps) and 18 s (528 k-points, 6 steps) on 16 vCPUs (AMD EPYC).", "r²SCAN single point with band energies (10 atoms, 528 k-points, bands at 362 k-points, spin-polarised): 24 s on 16 vCPUs (AMD EPYC).", "Together these used 52 vCPU-minutes."]}}